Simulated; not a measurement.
{"formula": "ScRu6Ga5", "space_group": "Cmmm", "property": "magnetic moments under pressure", "method": {"name": "r²SCAN, from cells of slightly less and more volume with the shape and atoms relaxed, at 0 K", "program": "dft", "known_error": "In our tests of r²SCAN on three strongly magnetic metals, the net moment's fall with pressure was within 12% of the measured one in two of them, but three times too small in YFe₂, and in 29 crystals whose d ln m/d ln V was 1 or more, another meta-GGA found no magnetic order in half, and typically differed by a factor of two in the rest."}, "caution": "The crystal's structure or ground state is in some doubt; see the notes after the results.", "values": {"log_moment_slope_with_log_volume": 8.12, "hydrostatic_bulk_modulus_GPa": 205}, "structure": {"cell": {"a": 4.296, "b": 12.847, "c": 6.06}, "sites": [["Sc", "2a", 0, 0, 0], ["Ru", "4l", 0, 0.5, 0.2662], ["Ru", "8n", 0, 0.1739, 0.2528], ["Ga", "2d", 0, 0, 0.5], ["Ga", "4i", 0, 0.3402, 0], ["Ga", "4j", 0, 0.3345, 0.5]], "relaxed_in": "r²SCAN", "starting_structure": "a calculated one from the Alexandria database"}, "ground_state": {"method": "r²SCAN", "program": "dft", "energy_above_hull_meV_per_atom": 8, "magnetic_order": "ferromagnetic", "kind_of_order_is_decided_in_this_method": false}, "notes_on_the_results": {"notes": ["With 2% less and more volume (steps of 0.02 in ln V), and the shape and atoms relaxed, in the same magnetic order, the pressure changes by +4.28 and −3.90 GPa, which is a bulk modulus of 205 GPa. Each 1% of volume changes a by 0.33%, b by 0.33% and c by 0.34%.", "The integral of the spin density's size, which is 0.15 μB per atom, changes by −18.39% when squeezed and by +14.08% when stretched, so d ln m/d ln V is 8.12. The net moment changes by −0.271 and +0.201 μB per formula unit.", "The remaining notes are on the crystal's structure and ground state.", "The crystal lies 8 meV per atom above another structure of this formula, one built by analogy with a form of VRu₆Ga₅, in space group Immm.", "The magnetic order is undecided, since the lowest states are too close to rank with confidence. DFT often gives a metal weak moments that the real one lacks, so this one's may not be real."]}, "run_times": {"this_property": ["r²SCAN relaxation in a fixed cell, 6 runs (12 atoms, 540 k-points, spin-polarised): from 14 s (1 step) to 2.2 min (4 steps) on 16 vCPUs, summing to 6.2 min."]}}